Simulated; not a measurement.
{"material": "amorphous Ho₀.₇Si₀.₃O₁.₆₅ on 4H-SiC", "family": "amorphous insulators on GaN and silicon carbide", "design": {"channel": "4H-SiC", "host": "Ho", "guest": "Si", "share": 0.3, "nitrogen": 0}, "what": "one periodic stack of amorphous Ho₀.₇Si₀.₃O₁.₆₅ and 4H-SiC(0001), with two interfaces", "formula": "Ho26C120H24O73Si131", "method": "Quenched from the melt with the learned potential PET-MAD, and partly relaxed in r²SCAN (our DFT code) with the channel's inner planes held. The barriers use this stack's line-up, HSE06 edges for the channel, and dielectric-dependent PBE0 edges for the vibrating glass. The channel is two mirrored halves, whose backs are capped with hydrogen and face each other across a gap.", "check_against_measurements": {"summary": "Barriers for holes were compared with 18 photoemission values from three groups, mostly of simple oxides on GaN. A change of insulator within one group's values was 0.63 eV off, against 1.03 eV for predicting no change, but among the metal oxides alone it was hardly better than predicting no change. Barriers for electrons failed the same check (1.6 eV off, no better than no change), and oxynitrides, the interface's own dipole and the other properties are unchecked.", "properties": {"barrier for holes": {"bar": "missed, with an error in a change of 0.63 eV, where 0.5 was allowed and predicting no change gives 1.03", "least_change_taken_as_resolved": "0.65 eV"}}, "failed": {"barrier for electrons": "an error in a change of 1.63 eV, against a bar of 0.50 and 1.60 for predicting no change"}}, "known_limit": "Against 12 measured cases on GaN and SiC, ten of this method's conduction edges were within about 0.8 eV, as often high as low. MgO's was about 3 eV too low, and that of an oxide of Al and Ti 1.5 eV too high. So a change in the barrier for electrons between insulators was no better than predicting none. Where our DFT code holds a lanthanide's 4f shell in the core, it uses pslibrary's PAW files with an added f projector. That projector was set by agreement with VASP, so a repeat in VASP isn't wholly independent.", "caveats": ["The learned potential treated Ho as Y. DFT has Ho with its 4f shell in the core, so the edges leave out any 4f levels.", "By our own rule, a cell is partly crystallised if its cations' strongest Bragg peak is over half a perfect crystal's. Glassy ones have 0.15 to 0.4 of it, and some lie between.", "The hybrid's gaps of these glasses can miss those of real films by about 2 eV either way. Silica's is 9.9 eV against a measured 8.9 (Afanas'ev and Stesmans, 2000), and MgO's barriers on GaN are 2.3 eV for holes and 0.1 for electrons, against a measured 1.2 and 2.8 (Supardan and colleagues, 2019)."], "quench_ps": 13.8, "partly_crystallised": false, "strongest_bragg_peak_of_the_cations": 0.201, "barriers_ev": {"electrons": 1.384, "holes": 1.849}, "r2scan_gap_at_one_k_point_ev": 1.517, "largest_force_left_ev_angstrom": 0.208, "structure_from_learned_potential": {"lattice_angstrom": [[9.228, 5.328, 0.0], [-9.228, 5.328, 0.0], [0.0, 0.0, 45.387]], "sites_fractional": [["Si", 0.0039, 0.4995, 0.6062], ["Si", 0.1686, 0.8374, 0.6057], ["Si", 0.9963, 0.9997, 0.6052], ["Si", 0.1636, 0.3277, 0.605], ["Si", 0.3362, 0.67, 0.6061], ["Si", 0.3357, 0.1705, 0.6034], ["Si", 0.5025, 0.5012, 0.604], ["Si", 0.6655, 0.8338, 0.6004], ["Si", 0.5034, 0.0035, 0.6033], ["Si", 0.6663, 0.3322, 0.6049], ["Si", 0.8341, 0.6676, 0.6028], ["Si", 0.8312, 0.1646, 0.6031], ["C", 0.168, 0.6684, 0.5919], ["C", 0.3338, 0.0014, 0.5903], ["C", 0.1643, 0.1636, 0.5903], ["C", 0.3337, 0.4998, 0.592], ["C", 0.4989, 0.8333, 0.5895], ["C", 0.5033, 0.3368, 0.5901], ["C", 0.667, 0.6658, 0.589], ["C", 0.8332, 0.9998, 0.5892], ["C", 0.6683, 0.1697, 0.5893], ["C", 0.8359, 0.5003, 0.5917], ["C", 0.0005, 0.8346, 0.5911], ["C", 1.0, 0.3332, 0.5906], ["Si", 0.1669, 0.6669, 0.5493], ["Si", 0.3329, 0.9999, 0.5486], ["Si", 0.1658, 0.1658, 0.5486], ["Si", 0.3333, 0.4999, 0.5491], ["Si", 0.499, 0.833, 0.5481], ["Si", 0.5007, 0.3341, 0.5484], ["Si", 0.6665, 0.6659, 0.5476], ["Si", 0.8338, 0.0004, 0.5479], ["Si", 0.6669, 0.1675, 0.5482], ["Si", 0.8341, 0.4998, 0.5489], ["Si", 0.0005, 0.8339, 0.5487], ["Si", 0.0001, 0.3338, 0.5487], ["C", 0.1667, 0.5, 0.5346], ["C", 0.3333, 0.8333, 0.5346], ["C", 0.1667, 1.0, 0.5346], ["C", 0.3333, 0.3333, 0.5346], ["C", 0.5, 0.6667, 0.5346], ["C", 0.5, 0.1667, 0.5346], ["C", 0.6667, 0.5, 0.5346], ["C", 0.8333, 0.8333, 0.5346], ["C", 0.6667, 1.0, 0.5346], ["C", 0.8333, 0.3333, 0.5346], ["C", 0.0, 0.6667, 0.5346], ["C", 0.0, 0.1667, 0.5346], ["Si", 0.1667, 0.5, 0.4928], ["Si", 0.3333, 0.8333, 0.4928], ["Si", 0.1667, 1.0, 0.4928], ["Si", 0.3333, 0.3333, 0.4928], ["Si", 0.5, 0.6667, 0.4928], ["Si", 0.5, 0.1667, 0.4928], ["Si", 0.6667, 0.5, 0.4928], ["Si", 0.8333, 0.8333, 0.4928], ["Si", 0.6667, 1.0, 0.4928], ["Si", 0.8333, 0.3333, 0.4928], ["Si", 0.0, 0.6667, 0.4928], ["Si", 0.0, 0.1667, 0.4928], ["C", 0.1667, 0.6667, 0.4789], ["C", 0.3333, 0.0, 0.4789], ["C", 0.1667, 0.1667, 0.4789], ["C", 0.3333, 0.5, 0.4789], ["C", 0.5, 0.8333, 0.4789], ["C", 0.5, 0.3333, 0.4789], ["C", 0.6667, 0.6667, 0.4789], ["C", 0.8333, 0.0, 0.4789], ["C", 0.6667, 0.1667, 0.4789], ["C", 0.8333, 0.5, 0.4789], ["C", 0.0, 0.8333, 0.4789], ["C", 0.0, 0.3333, 0.4789], ["Si", 0.1667, 0.6667, 0.4373], ["Si", 0.3333, 0.0, 0.4373], ["Si", 0.1667, 0.1667, 0.4373], ["Si", 0.3333, 0.5, 0.4373], ["Si", 0.5, 0.8333, 0.4373], ["Si", 0.5, 0.3333, 0.4373], ["Si", 0.6667, 0.6667, 0.4373], ["Si", 0.8333, 0.0, 0.4373], ["Si", 0.6667, 0.1667, 0.4373], ["Si", 0.8333, 0.5, 0.4373], ["Si", 0.0, 0.8333, 0.4373], ["Si", 0.0, 0.3333, 0.4373], ["C", 1.0, 0.5, 0.4236], ["C", 0.1667, 0.8333, 0.4236], ["C", 0.0, 0.0, 0.4236], ["C", 0.1667, 0.3333, 0.4236], ["C", 0.3333, 0.6667, 0.4236], ["C", 0.3333, 0.1667, 0.4236], ["C", 0.5, 0.5, 0.4236], ["C", 0.6667, 0.8333, 0.4236], ["C", 0.5, 1.0, 0.4236], ["C", 0.6667, 0.3333, 0.4236], ["C", 0.8333, 0.6667, 0.4236], ["C", 0.8333, 0.1667, 0.4236], ["Si", 1.0, 0.5, 0.3819], ["Si", 0.1667, 0.8333, 0.3819], ["Si", 0.0, 0.0, 0.3819], ["Si", 0.1667, 0.3333, 0.3819], ["Si", 0.3333, 0.6667, 0.3819], ["Si", 0.3333, 0.1667, 0.3819], ["Si", 0.5, 0.5, 0.3819], ["Si", 0.6667, 0.8333, 0.3819], ["Si", 0.5, 1.0, 0.3819], ["Si", 0.6667, 0.3333, 0.3819], ["Si", 0.8333, 0.6667, 0.3819], ["Si", 0.8333, 0.1667, 0.3819], ["C", 0.1667, 0.6667, 0.368], ["C", 0.3333, 0.0, 0.368], ["C", 0.1667, 0.1667, 0.368], ["C", 0.3333, 0.5, 0.368], ["C", 0.5, 0.8333, 0.368], ["C", 0.5, 0.3333, 0.368], ["C", 0.6667, 0.6667, 0.368], ["C", 0.8333, 0.0, 0.368], ["C", 0.6667, 0.1667, 0.368], ["C", 0.8333, 0.5, 0.368], ["C", 0.0, 0.8333, 0.368], ["C", 0.0, 0.3333, 0.368], ["H", 0.1667, 0.6667, 0.3444], ["H", 0.3333, 0.0, 0.3444], ["H", 0.1667, 0.1667, 0.3444], ["H", 0.3333, 0.5, 0.3444], ["H", 0.5, 0.8333, 0.3444], ["H", 0.5, 0.3333, 0.3444], ["H", 0.6667, 0.6667, 0.3444], ["H", 0.8333, 0.0, 0.3444], ["H", 0.6667, 0.1667, 0.3444], ["H", 0.8333, 0.5, 0.3444], ["H", 0.0, 0.8333, 0.3444], ["H", 0.0, 0.3333, 0.3444], ["Si", 0.0036, 0.5049, 0.9993], ["Si", 0.17, 0.8414, 0.9998], ["Si", 0.0004, 0.0045, 0.9981], ["Si", 0.1696, 0.3419, 0.9997], ["Si", 0.3353, 0.6704, 0.0032], ["Si", 0.3358, 0.17, 0.0012], ["Si", 0.4967, 0.4986, 0.0013], ["Si", 0.664, 0.8275, 0.997], ["Si", 0.4989, 0.0025, 0.0011], ["Si", 0.6682, 0.3381, 0.9994], ["Si", 0.8323, 0.6682, 0.9978], ["Si", 0.8313, 0.172, 0.9986], ["C", 0.168, 0.6729, 0.0137], ["C", 0.3333, 0.0023, 0.0155], ["C", 0.1673, 0.1714, 0.013], ["C", 0.3329, 0.5034, 0.0154], ["C", 0.5029, 0.8368, 0.0136], ["C", 0.5008, 0.3345, 0.0148], ["C", 0.6671, 0.666, 0.0138], ["C", 0.8314, 0.0014, 0.0118], ["C", 0.6659, 0.1691, 0.0137], ["C", 0.8366, 0.5047, 0.0133], ["C", 0.0001, 0.8365, 0.0123], ["C", 0.0002, 0.3365, 0.0137], ["Si", 0.1668, 0.6678, 0.0556], ["Si", 0.3332, 0.0003, 0.0561], ["Si", 0.1663, 0.1673, 0.055], ["Si", 0.3331, 0.5005, 0.0563], ["Si", 0.5011, 0.8338, 0.0554], ["Si", 0.5006, 0.3335, 0.0557], ["Si", 0.6675, 0.6668, 0.055], ["Si", 0.8328, 1.0, 0.0542], ["Si", 0.6668, 0.1673, 0.0552], ["Si", 0.8338, 0.501, 0.0549], ["Si", 0.9996, 0.8338, 0.0547], ["Si", 0.9996, 0.3335, 0.0551], ["C", 0.1667, 0.5, 0.0692], ["C", 0.3333, 0.8333, 0.0692], ["C", 0.1667, 1.0, 0.0692], ["C", 0.3333, 0.3333, 0.0692], ["C", 0.5, 0.6667, 0.0692], ["C", 0.5, 0.1667, 0.0692], ["C", 0.6667, 0.5, 0.0692], ["C", 0.8333, 0.8333, 0.0692], ["C", 0.6667, 1.0, 0.0692], ["C", 0.8333, 0.3333, 0.0692], ["C", 0.0, 0.6667, 0.0692], ["C", 0.0, 0.1667, 0.0692], ["Si", 0.1667, 0.5, 0.1109], ["Si", 0.3333, 0.8333, 0.1109], ["Si", 0.1667, 1.0, 0.1109], ["Si", 0.3333, 0.3333, 0.1109], ["Si", 0.5, 0.6667, 0.1109], ["Si", 0.5, 0.1667, 0.1109], ["Si", 0.6667, 0.5, 0.1109], ["Si", 0.8333, 0.8333, 0.1109], ["Si", 0.6667, 1.0, 0.1109], ["Si", 0.8333, 0.3333, 0.1109], ["Si", 0.0, 0.6667, 0.1109], ["Si", 0.0, 0.1667, 0.1109], ["C", 0.1667, 0.6667, 0.1248], ["C", 0.3333, 0.0, 0.1248], ["C", 0.1667, 0.1667, 0.1248], ["C", 0.3333, 0.5, 0.1248], ["C", 0.5, 0.8333, 0.1248], ["C", 0.5, 0.3333, 0.1248], ["C", 0.6667, 0.6667, 0.1248], ["C", 0.8333, 0.0, 0.1248], ["C", 0.6667, 0.1667, 0.1248], ["C", 0.8333, 0.5, 0.1248], ["C", 0.0, 0.8333, 0.1248], ["C", 0.0, 0.3333, 0.1248], ["Si", 0.1667, 0.6667, 0.1664], ["Si", 0.3333, 0.0, 0.1664], ["Si", 0.1667, 0.1667, 0.1664], ["Si", 0.3333, 0.5, 0.1664], ["Si", 0.5, 0.8333, 0.1664], ["Si", 0.5, 0.3333, 0.1664], ["Si", 0.6667, 0.6667, 0.1664], ["Si", 0.8333, 0.0, 0.1664], ["Si", 0.6667, 0.1667, 0.1664], ["Si", 0.8333, 0.5, 0.1664], ["Si", 0.0, 0.8333, 0.1664], ["Si", 0.0, 0.3333, 0.1664], ["C", 1.0, 0.5, 0.1802], ["C", 0.1667, 0.8333, 0.1802], ["C", 0.0, 0.0, 0.1802], ["C", 0.1667, 0.3333, 0.1802], ["C", 0.3333, 0.6667, 0.1802], ["C", 0.3333, 0.1667, 0.1802], ["C", 0.5, 0.5, 0.1802], ["C", 0.6667, 0.8333, 0.1802], ["C", 0.5, 1.0, 0.1802], ["C", 0.6667, 0.3333, 0.1802], ["C", 0.8333, 0.6667, 0.1802], ["C", 0.8333, 0.1667, 0.1802], ["Si", 1.0, 0.5, 0.2219], ["Si", 0.1667, 0.8333, 0.2219], ["Si", 0.0, 0.0, 0.2219], ["Si", 0.1667, 0.3333, 0.2219], ["Si", 0.3333, 0.6667, 0.2219], ["Si", 0.3333, 0.1667, 0.2219], ["Si", 0.5, 0.5, 0.2219], ["Si", 0.6667, 0.8333, 0.2219], ["Si", 0.5, 1.0, 0.2219], ["Si", 0.6667, 0.3333, 0.2219], ["Si", 0.8333, 0.6667, 0.2219], ["Si", 0.8333, 0.1667, 0.2219], ["C", 0.1667, 0.6667, 0.2358], ["C", 0.3333, 0.0, 0.2358], ["C", 0.1667, 0.1667, 0.2358], ["C", 0.3333, 0.5, 0.2358], ["C", 0.5, 0.8333, 0.2358], ["C", 0.5, 0.3333, 0.2358], ["C", 0.6667, 0.6667, 0.2358], ["C", 0.8333, 0.0, 0.2358], ["C", 0.6667, 0.1667, 0.2358], ["C", 0.8333, 0.5, 0.2358], ["C", 0.0, 0.8333, 0.2358], ["C", 0.0, 0.3333, 0.2358], ["H", 0.1667, 0.6667, 0.2594], ["H", 0.3333, 0.0, 0.2594], ["H", 0.1667, 0.1667, 0.2594], ["H", 0.3333, 0.5, 0.2594], ["H", 0.5, 0.8333, 0.2594], ["H", 0.5, 0.3333, 0.2594], ["H", 0.6667, 0.6667, 0.2594], ["H", 0.8333, 0.0, 0.2594], ["H", 0.6667, 0.1667, 0.2594], ["H", 0.8333, 0.5, 0.2594], ["H", 0.0, 0.8333, 0.2594], ["H", 0.0, 0.3333, 0.2594], ["Si", 0.3452, 0.0151, 0.9504], ["Si", 0.9987, 0.8572, 0.738], ["O", 0.664, 0.3297, 0.6412], ["O", 0.9816, 0.9961, 0.6416], ["Ho", 0.2349, 0.5685, 0.933], ["O", 0.5338, 0.527, 0.6421], ["O", 0.7558, 0.7806, 0.9025], ["O", 0.5971, 0.9677, 0.6965], ["Ho", 0.9677, 0.8523, 0.9247], ["Ho", 0.5089, 0.3104, 0.678], ["Si", 0.0933, 0.7111, 0.887], ["O", 0.1038, 0.8702, 0.8847], ["Si", 0.5878, 0.0651, 0.7233], ["Ho", 0.1398, 0.9879, 0.8428], ["Ho", 0.2123, 0.6551, 0.7398], ["O", 0.3516, 0.4176, 0.8042], ["O", 0.4268, 0.6331, 0.7491], ["O", 0.6594, 0.4404, 0.9059], ["Si", 0.6736, 0.6815, 0.6528], ["O", 0.8701, 0.2084, 0.8658], ["O", 0.3468, 0.1921, 0.6386], ["O", 0.6469, 0.7985, 0.9624], ["O", 0.5915, 0.8978, 0.8822], ["O", 0.3173, 0.946, 0.8362], ["Ho", 0.3682, 0.9003, 0.6724], ["O", 0.0876, 0.1744, 0.8496], ["O", 0.713, 0.4448, 0.8462], ["O", 0.2406, 0.1139, 0.8027], ["O", 0.4186, 0.5581, 0.9046], ["O", 0.4753, 0.996, 0.9653], ["O", 0.6777, 0.3493, 0.9644], ["O", 0.8384, 0.1208, 0.7975], ["Ho", 0.428, 0.9626, 0.8781], ["O", 0.0064, 0.4931, 0.6431], ["O", 0.9845, 0.4155, 0.8191], ["O", 0.7048, 0.7425, 0.6859], ["O", 0.5145, 0.0057, 0.6382], ["O", 0.4692, 0.4802, 0.9668], ["O", 0.4643, 0.3995, 0.8643], ["Ho", 0.8012, 0.9939, 0.6728], ["Si", 0.6792, 0.05, 0.7827], ["Ho", 0.6657, 0.708, 0.7364], ["Ho", 0.3373, 0.9735, 0.7857], ["O", 0.9672, 0.0578, 0.8999], ["O", 0.6033, 0.8789, 0.7889], ["O", 0.9199, 0.1972, 0.6977], ["Si", 0.6003, 0.3689, 0.8738], ["O", 0.2456, 0.7283, 0.9], ["O", 0.3562, 0.0856, 0.6886], ["O", 0.3409, 0.6752, 0.6423], ["Si", 0.4427, 0.5419, 0.8695], ["O", 0.6419, 0.2302, 0.7107], ["O", 0.3236, 0.5523, 0.8497], ["Ho", 0.4197, 0.6563, 0.7985], ["O", 0.1907, 0.8679, 0.9632], ["O", 0.586, 0.1161, 0.7975], ["O", 0.3557, 0.0291, 0.9163], ["Ho", 0.592, 0.4614, 0.807], ["O", 0.1888, 0.6994, 0.6937], ["Ho", 0.3565, 0.4091, 0.7325], ["Ho", 0.9941, 0.7018, 0.6773], ["O", 0.9929, 0.4829, 0.7543], ["O", 0.5961, 0.6768, 0.8554], ["O", 0.3157, 0.3332, 0.6883], ["O", 0.1309, 0.8603, 0.7563], ["O", 0.5681, 0.2034, 0.8701], ["O", 0.4398, 0.3008, 0.7689], ["Ho", 0.8211, 0.3081, 0.6708], ["O", 0.6669, 0.8176, 0.6371], ["O", 0.1705, 0.2546, 0.7623], ["O", 0.1544, 0.3155, 0.6406], ["O", 0.0509, 0.3998, 0.9105], ["O", 0.654, 0.6663, 0.7877], ["Ho", 0.7619, 0.2711, 0.8288], ["O", 0.817, 0.6735, 0.6404], ["O", 0.8706, 0.6862, 0.7352], ["O", 0.8228, 0.9373, 0.8524], ["Ho", 0.6158, 0.602, 0.9342], ["O", 0.8219, 0.1498, 0.6389], ["Si", 0.6877, 0.8262, 0.8753], ["O", 0.9696, 0.6426, 0.9127], ["Ho", 0.1762, 0.1115, 0.6719], ["O", 0.1753, 0.3599, 0.964], ["O", 0.0236, 0.519, 0.9638], ["O", 0.8308, 0.6726, 0.9615], ["Ho", 0.8307, 0.8865, 0.8005], ["O", 0.2533, 0.7188, 0.7887], ["Ho", 0.0032, 0.1994, 0.9366], ["Si", 0.2894, 0.2643, 0.7863], ["O", 0.7209, 0.1012, 0.7478], ["O", 0.4406, 0.9703, 0.7417], ["Ho", 0.8411, 0.4252, 0.9313], ["O", 0.0049, 0.0122, 0.9619], ["O", 0.9775, 0.8152, 0.816], ["O", 0.8349, 0.1901, 0.9629], ["O", 0.0357, 0.9135, 0.7034], ["Ho", 0.7678, 0.4489, 0.739], ["Ho", 0.9878, 0.2752, 0.7443], ["Ho", 0.202, 0.4884, 0.671], ["O", 0.3386, 0.1513, 0.9655], ["Ho", 0.0921, 0.4261, 0.8582], ["O", 0.1775, 0.4503, 0.719], ["Ho", 0.0056, 0.6159, 0.8033], ["Si", 0.9366, 0.101, 0.867], ["O", 0.8541, 0.4933, 0.6937], ["O", 0.5856, 0.4853, 0.7211], ["O", 0.7707, 0.4521, 0.7889], ["O", 0.8989, 0.9206, 0.7532], ["O", 0.0554, 0.6196, 0.8568], ["O", 0.1653, 0.8441, 0.6421]]}, "structure_after_r2scan": {"lattice_angstrom": [[9.228, 5.328, 0.0], [-9.228, 5.328, 0.0], [0.0, 0.0, 45.387]], "sites_fractional": [["Si", 0.001, 0.4971, 0.6054], ["Si", 0.1683, 0.8344, 0.606], ["Si", 0.9978, 0.9985, 0.6048], ["Si", 0.1654, 0.3291, 0.6047], ["Si", 0.3341, 0.6657, 0.6059], ["Si", 0.3358, 0.1682, 0.6033], ["Si", 0.5018, 0.4994, 0.6039], ["Si", 0.6654, 0.8314, 0.6007], ["Si", 0.5034, 0.0018, 0.6031], ["Si", 0.6666, 0.3312, 0.6049], ["Si", 0.8338, 0.6659, 0.6031], ["Si", 0.8318, 0.1614, 0.6028], ["C", 0.167, 0.666, 0.5917], ["C", 0.3333, 0.999, 0.5903], ["C", 0.1654, 0.1636, 0.5903], ["C", 0.3345, 0.499, 0.5914], ["C", 0.4987, 0.831, 0.5898], ["C", 0.503, 0.3351, 0.5902], ["C", 0.6672, 0.6643, 0.5891], ["C", 0.8331, 0.997, 0.5891], ["C", 0.6688, 0.1683, 0.5894], ["C", 0.8346, 0.4993, 0.5914], ["C", 0.0006, 0.8325, 0.5912], ["C", 0.9995, 0.3314, 0.5904], ["Si", 0.1668, 0.6666, 0.5493], ["Si", 0.3327, 0.9993, 0.5487], ["Si", 0.1659, 0.1657, 0.5487], ["Si", 0.3336, 0.4998, 0.549], ["Si", 0.499, 0.8325, 0.5483], ["Si", 0.5007, 0.3338, 0.5485], ["Si", 0.6665, 0.6657, 0.5477], ["Si", 0.8337, 0.9998, 0.5479], ["Si", 0.6671, 0.1674, 0.5483], ["Si", 0.8337, 0.4996, 0.5489], ["Si", 0.0006, 0.8334, 0.5489], ["Si", 0.9999, 0.3333, 0.5487], ["C", 0.1667, 0.5, 0.5346], ["C", 0.3333, 0.8333, 0.5346], ["C", 0.1667, 1.0, 0.5346], ["C", 0.3333, 0.3333, 0.5346], ["C", 0.5, 0.6667, 0.5346], ["C", 0.5, 0.1667, 0.5346], ["C", 0.6667, 0.5, 0.5346], ["C", 0.8333, 0.8333, 0.5346], ["C", 0.6667, 1.0, 0.5346], ["C", 0.8333, 0.3333, 0.5346], ["C", 0.0, 0.6667, 0.5346], ["C", 0.0, 0.1667, 0.5346], ["Si", 0.1667, 0.5, 0.4928], ["Si", 0.3333, 0.8333, 0.4928], ["Si", 0.1667, 1.0, 0.4928], ["Si", 0.3333, 0.3333, 0.4928], ["Si", 0.5, 0.6667, 0.4928], ["Si", 0.5, 0.1667, 0.4928], ["Si", 0.6667, 0.5, 0.4928], ["Si", 0.8333, 0.8333, 0.4928], ["Si", 0.6667, 1.0, 0.4928], ["Si", 0.8333, 0.3333, 0.4928], ["Si", 0.0, 0.6667, 0.4928], ["Si", 0.0, 0.1667, 0.4928], ["C", 0.1667, 0.6667, 0.4789], ["C", 0.3333, 0.0, 0.4789], ["C", 0.1667, 0.1667, 0.4789], ["C", 0.3333, 0.5, 0.4789], ["C", 0.5, 0.8333, 0.4789], ["C", 0.5, 0.3333, 0.4789], ["C", 0.6667, 0.6667, 0.4789], ["C", 0.8333, 0.0, 0.4789], ["C", 0.6667, 0.1667, 0.4789], ["C", 0.8333, 0.5, 0.4789], ["C", 0.0, 0.8333, 0.4789], ["C", 0.0, 0.3333, 0.4789], ["Si", 0.1667, 0.6667, 0.4373], ["Si", 0.3333, 0.0, 0.4373], ["Si", 0.1667, 0.1667, 0.4373], ["Si", 0.3333, 0.5, 0.4373], ["Si", 0.5, 0.8333, 0.4373], ["Si", 0.5, 0.3333, 0.4373], ["Si", 0.6667, 0.6667, 0.4373], ["Si", 0.8333, 0.0, 0.4373], ["Si", 0.6667, 0.1667, 0.4373], ["Si", 0.8333, 0.5, 0.4373], ["Si", 0.0, 0.8333, 0.4373], ["Si", 0.0, 0.3333, 0.4373], ["C", 1.0, 0.5, 0.4236], ["C", 0.1667, 0.8333, 0.4236], ["C", 0.0, 0.0, 0.4236], ["C", 0.1667, 0.3333, 0.4236], ["C", 0.3333, 0.6667, 0.4236], ["C", 0.3333, 0.1667, 0.4236], ["C", 0.5, 0.5, 0.4236], ["C", 0.6667, 0.8333, 0.4236], ["C", 0.5, 1.0, 0.4236], ["C", 0.6667, 0.3333, 0.4236], ["C", 0.8333, 0.6667, 0.4236], ["C", 0.8333, 0.1667, 0.4236], ["Si", 1.0, 0.5, 0.3819], ["Si", 0.1667, 0.8333, 0.3819], ["Si", 0.0, 0.0, 0.3819], ["Si", 0.1667, 0.3333, 0.3819], ["Si", 0.3333, 0.6667, 0.3819], ["Si", 0.3333, 0.1667, 0.3819], ["Si", 0.5, 0.5, 0.3819], ["Si", 0.6667, 0.8333, 0.3819], ["Si", 0.5, 1.0, 0.3819], ["Si", 0.6667, 0.3333, 0.3819], ["Si", 0.8333, 0.6667, 0.3819], ["Si", 0.8333, 0.1667, 0.3819], ["C", 0.1667, 0.6667, 0.368], ["C", 0.3333, 0.0, 0.368], ["C", 0.1667, 0.1667, 0.368], ["C", 0.3333, 0.5, 0.368], ["C", 0.5, 0.8333, 0.368], ["C", 0.5, 0.3333, 0.368], ["C", 0.6667, 0.6667, 0.368], ["C", 0.8333, 0.0, 0.368], ["C", 0.6667, 0.1667, 0.368], ["C", 0.8333, 0.5, 0.368], ["C", 0.0, 0.8333, 0.368], ["C", 0.0, 0.3333, 0.368], ["H", 0.1667, 0.6667, 0.3444], ["H", 0.3333, 0.0, 0.3444], ["H", 0.1667, 0.1667, 0.3444], ["H", 0.3333, 0.5, 0.3444], ["H", 0.5, 0.8333, 0.3444], ["H", 0.5, 0.3333, 0.3444], ["H", 0.6667, 0.6667, 0.3444], ["H", 0.8333, 0.0, 0.3444], ["H", 0.6667, 0.1667, 0.3444], ["H", 0.8333, 0.5, 0.3444], ["H", 0.0, 0.8333, 0.3444], ["H", 0.0, 0.3333, 0.3444], ["Si", 0.0033, 0.5005, 0.9992], ["Si", 0.1685, 0.8397, 0.9997], ["Si", 0.9998, 0.998, 0.9987], ["Si", 0.1624, 0.3304, 0.9995], ["Si", 0.3351, 0.6705, 0.0083], ["Si", 0.3352, 0.1676, 1.0], ["Si", 0.4961, 0.5039, 0.9998], ["Si", 0.6711, 0.836, 0.9962], ["Si", 0.4977, 0.0012, 0.0005], ["Si", 0.6675, 0.3393, 0.9988], ["Si", 0.83, 0.6655, 0.9983], ["Si", 0.831, 0.17, 0.999], ["C", 0.1673, 0.6712, 0.0133], ["C", 0.333, 0.0014, 0.015], ["C", 0.1673, 0.1664, 0.0129], ["C", 0.3283, 0.4993, 0.0143], ["C", 0.5034, 0.8364, 0.0134], ["C", 0.4994, 0.3367, 0.0131], ["C", 0.6656, 0.6678, 0.0131], ["C", 0.8351, 0.0036, 0.0125], ["C", 0.6646, 0.1689, 0.0129], ["C", 0.8363, 0.5024, 0.0131], ["C", 0.9987, 0.8319, 0.0128], ["C", 0.9993, 0.3336, 0.0139], ["Si", 0.1659, 0.6675, 0.0561], ["Si", 0.333, 0.0006, 0.0558], ["Si", 0.1661, 0.1661, 0.0549], ["Si", 0.3323, 0.4991, 0.0564], ["Si", 0.5017, 0.8343, 0.0559], ["Si", 0.5005, 0.334, 0.0549], ["Si", 0.6672, 0.667, 0.0546], ["Si", 0.834, 0.0005, 0.0544], ["Si", 0.6664, 0.1675, 0.0549], ["Si", 0.8334, 0.5, 0.0548], ["Si", 0.9994, 0.8331, 0.0548], ["Si", 0.9991, 0.3324, 0.0552], ["C", 0.1667, 0.5, 0.0692], ["C", 0.3333, 0.8333, 0.0692], ["C", 0.1667, 1.0, 0.0692], ["C", 0.3333, 0.3333, 0.0692], ["C", 0.5, 0.6667, 0.0692], ["C", 0.5, 0.1667, 0.0692], ["C", 0.6667, 0.5, 0.0692], ["C", 0.8333, 0.8333, 0.0692], ["C", 0.6667, 1.0, 0.0692], ["C", 0.8333, 0.3333, 0.0692], ["C", 0.0, 0.6667, 0.0692], ["C", 0.0, 0.1667, 0.0692], ["Si", 0.1667, 0.5, 0.1109], ["Si", 0.3333, 0.8333, 0.1109], ["Si", 0.1667, 1.0, 0.1109], ["Si", 0.3333, 0.3333, 0.1109], ["Si", 0.5, 0.6667, 0.1109], ["Si", 0.5, 0.1667, 0.1109], ["Si", 0.6667, 0.5, 0.1109], ["Si", 0.8333, 0.8333, 0.1109], ["Si", 0.6667, 1.0, 0.1109], ["Si", 0.8333, 0.3333, 0.1109], ["Si", 0.0, 0.6667, 0.1109], ["Si", 0.0, 0.1667, 0.1109], ["C", 0.1667, 0.6667, 0.1248], ["C", 0.3333, 0.0, 0.1248], ["C", 0.1667, 0.1667, 0.1248], ["C", 0.3333, 0.5, 0.1248], ["C", 0.5, 0.8333, 0.1248], ["C", 0.5, 0.3333, 0.1248], ["C", 0.6667, 0.6667, 0.1248], ["C", 0.8333, 0.0, 0.1248], ["C", 0.6667, 0.1667, 0.1248], ["C", 0.8333, 0.5, 0.1248], ["C", 0.0, 0.8333, 0.1248], ["C", 0.0, 0.3333, 0.1248], ["Si", 0.1667, 0.6667, 0.1664], ["Si", 0.3333, 0.0, 0.1664], ["Si", 0.1667, 0.1667, 0.1664], ["Si", 0.3333, 0.5, 0.1664], ["Si", 0.5, 0.8333, 0.1664], ["Si", 0.5, 0.3333, 0.1664], ["Si", 0.6667, 0.6667, 0.1664], ["Si", 0.8333, 0.0, 0.1664], ["Si", 0.6667, 0.1667, 0.1664], ["Si", 0.8333, 0.5, 0.1664], ["Si", 0.0, 0.8333, 0.1664], ["Si", 0.0, 0.3333, 0.1664], ["C", 1.0, 0.5, 0.1802], ["C", 0.1667, 0.8333, 0.1802], ["C", 0.0, 0.0, 0.1802], ["C", 0.1667, 0.3333, 0.1802], ["C", 0.3333, 0.6667, 0.1802], ["C", 0.3333, 0.1667, 0.1802], ["C", 0.5, 0.5, 0.1802], ["C", 0.6667, 0.8333, 0.1802], ["C", 0.5, 1.0, 0.1802], ["C", 0.6667, 0.3333, 0.1802], ["C", 0.8333, 0.6667, 0.1802], ["C", 0.8333, 0.1667, 0.1802], ["Si", 1.0, 0.5, 0.2219], ["Si", 0.1667, 0.8333, 0.2219], ["Si", 0.0, 0.0, 0.2219], ["Si", 0.1667, 0.3333, 0.2219], ["Si", 0.3333, 0.6667, 0.2219], ["Si", 0.3333, 0.1667, 0.2219], ["Si", 0.5, 0.5, 0.2219], ["Si", 0.6667, 0.8333, 0.2219], ["Si", 0.5, 1.0, 0.2219], ["Si", 0.6667, 0.3333, 0.2219], ["Si", 0.8333, 0.6667, 0.2219], ["Si", 0.8333, 0.1667, 0.2219], ["C", 0.1667, 0.6667, 0.2358], ["C", 0.3333, 0.0, 0.2358], ["C", 0.1667, 0.1667, 0.2358], ["C", 0.3333, 0.5, 0.2358], ["C", 0.5, 0.8333, 0.2358], ["C", 0.5, 0.3333, 0.2358], ["C", 0.6667, 0.6667, 0.2358], ["C", 0.8333, 0.0, 0.2358], ["C", 0.6667, 0.1667, 0.2358], ["C", 0.8333, 0.5, 0.2358], ["C", 0.0, 0.8333, 0.2358], ["C", 0.0, 0.3333, 0.2358], ["H", 0.1667, 0.6667, 0.2594], ["H", 0.3333, 0.0, 0.2594], ["H", 0.1667, 0.1667, 0.2594], ["H", 0.3333, 0.5, 0.2594], ["H", 0.5, 0.8333, 0.2594], ["H", 0.5, 0.3333, 0.2594], ["H", 0.6667, 0.6667, 0.2594], ["H", 0.8333, 0.0, 0.2594], ["H", 0.6667, 0.1667, 0.2594], ["H", 0.8333, 0.5, 0.2594], ["H", 0.0, 0.8333, 0.2594], ["H", 0.0, 0.3333, 0.2594], ["Si", 0.3409, 0.0049, 0.9495], ["Si", 0.0027, 0.8217, 0.7363], ["O", 0.6683, 0.3313, 0.6413], ["O", 0.9859, 0.9936, 0.6412], ["Ho", 0.2517, 0.5078, 0.9302], ["O", 0.5319, 0.5232, 0.6418], ["O", 0.7286, 0.7054, 0.904], ["O", 0.6086, 0.9654, 0.6951], ["Ho", 0.9516, 0.8127, 0.926], ["Ho", 0.4995, 0.2845, 0.6774], ["Si", 0.0784, 0.6608, 0.8902], ["O", 0.0984, 0.8229, 0.8859], ["Si", 0.5939, 0.0576, 0.7224], ["Ho", 0.1391, 0.9339, 0.8427], ["Ho", 0.2099, 0.6338, 0.7399], ["O", 0.3557, 0.3932, 0.8035], ["O", 0.4307, 0.5996, 0.7471], ["O", 0.6589, 0.364, 0.9032], ["Si", 0.6717, 0.6747, 0.6534], ["O", 0.8553, 0.1428, 0.8674], ["O", 0.3467, 0.1842, 0.6385], ["O", 0.6754, 0.8447, 0.9617], ["O", 0.5446, 0.8038, 0.8833], ["O", 0.3182, 0.8984, 0.8365], ["Ho", 0.3796, 0.878, 0.6717], ["O", 0.0411, 0.0746, 0.8451], ["O", 0.6909, 0.365, 0.8429], ["O", 0.2443, 0.0816, 0.8032], ["O", 0.4178, 0.4708, 0.9069], ["O", 0.4738, 0.9922, 0.9647], ["O", 0.676, 0.359, 0.963], ["O", 0.8249, 0.0652, 0.7984], ["Ho", 0.4052, 0.8992, 0.8804], ["O", 0.997, 0.4899, 0.6423], ["O", 0.9505, 0.3569, 0.8208], ["O", 0.6999, 0.7332, 0.6867], ["O", 0.5163, 0.006, 0.638], ["O", 0.468, 0.5031, 0.9648], ["O", 0.4451, 0.3095, 0.8646], ["Ho", 0.8129, 0.987, 0.6722], ["Si", 0.6814, 0.0108, 0.7784], ["Ho", 0.6691, 0.6857, 0.7367], ["Ho", 0.3351, 0.9345, 0.7859], ["O", 0.9496, 1.0, 0.9008], ["O", 0.6208, 0.8412, 0.7734], ["O", 0.9236, 0.1847, 0.6967], ["Si", 0.5888, 0.2897, 0.872], ["O", 0.2283, 0.6746, 0.9044], ["O", 0.3658, 0.0581, 0.6869], ["O", 0.3325, 0.6655, 0.6422], ["Si", 0.419, 0.4475, 0.8714], ["O", 0.6436, 0.2207, 0.7086], ["O", 0.2804, 0.4433, 0.8578], ["Ho", 0.435, 0.6303, 0.7933], ["O", 0.1865, 0.8618, 0.9629], ["O", 0.5755, 0.0507, 0.797], ["O", 0.3511, 0.0057, 0.9151], ["Ho", 0.5925, 0.4259, 0.8064], ["O", 0.1962, 0.6881, 0.6935], ["Ho", 0.3578, 0.377, 0.7324], ["Ho", 0.9961, 0.6743, 0.6775], ["O", 0.0035, 0.462, 0.7573], ["O", 0.5651, 0.5902, 0.8566], ["O", 0.3037, 0.2803, 0.6909], ["O", 0.1315, 0.8138, 0.7536], ["O", 0.5666, 0.1279, 0.869], ["O", 0.44, 0.2717, 0.769], ["Ho", 0.8084, 0.2839, 0.6701], ["O", 0.6685, 0.8132, 0.6375], ["O", 0.1709, 0.2269, 0.7625], ["O", 0.161, 0.3267, 0.6401], ["O", 0.0422, 0.3523, 0.9113], ["O", 0.655, 0.6379, 0.7898], ["Ho", 0.739, 0.1851, 0.8314], ["O", 0.8164, 0.6678, 0.6411], ["O", 0.8741, 0.6574, 0.727], ["O", 0.7801, 0.8612, 0.8544], ["Ho", 0.6199, 0.51, 0.9335], ["O", 0.8252, 0.1411, 0.6386], ["Si", 0.65, 0.7412, 0.877], ["O", 0.9447, 0.5957, 0.9138], ["Ho", 0.1793, 0.0692, 0.6716], ["O", 0.1595, 0.3257, 0.9633], ["O", 0.0256, 0.5062, 0.9639], ["O", 0.8221, 0.662, 0.9622], ["Ho", 0.8411, 0.8532, 0.8009], ["O", 0.2681, 0.6938, 0.7873], ["Ho", 0.9769, 0.1479, 0.9372], ["Si", 0.2892, 0.2334, 0.7869], ["O", 0.7326, 0.1061, 0.747], ["O", 0.4497, 0.9606, 0.7411], ["Ho", 0.8502, 0.3808, 0.9332], ["O", 0.0055, 0.9919, 0.9624], ["O", 0.9818, 0.7711, 0.8148], ["O", 0.8341, 0.1898, 0.9627], ["O", 0.0443, 0.8907, 0.7027], ["Ho", 0.7774, 0.4285, 0.7371], ["Ho", 0.9997, 0.2636, 0.7419], ["Ho", 0.1754, 0.4793, 0.6713], ["O", 0.341, 0.1475, 0.9639], ["Ho", 0.0594, 0.3698, 0.8606], ["O", 0.1842, 0.4332, 0.7185], ["Ho", 0.994, 0.5613, 0.8031], ["Si", 0.9082, 0.0238, 0.8673], ["O", 0.9149, 0.4648, 0.6975], ["O", 0.5889, 0.4609, 0.7195], ["O", 0.7757, 0.4517, 0.7842], ["O", 0.9032, 0.876, 0.7538], ["O", 0.0471, 0.5703, 0.8599], ["O", 0.1653, 0.8384, 0.6427]]}, "definitions": "The barrier for holes is the channel's valence edge less the insulator's, and that for electrons is the insulator's conduction edge less the channel's. By our own rule, the glass's valence edge passes over one filled level for every 20 anions, which in oxides usually puts it 0.2 to 0.7 eV under the highest, and with nitrogen can put it further. Its conduction edge passes over up to as many empty levels that are spread over fewer than ten atoms.", "run_times": ["r²SCAN and HSE06 on the channel's crystal in our DFT code (8 atoms): 8 s on 16 vCPUs (Intel Xeon).", "melt, quench and vibrations of the glass with PET-MAD, 6 runs (106 atoms): 1,112 to 1,254 s each on 4 vCPUs (Intel Xeon).", "r²SCAN relaxation of the glass in our DFT code, 6 runs (106 atoms): 149 to 570 s each on 16 vCPUs (Intel Xeon).", "levels of the glass in our DFT code, once with HSE06 and twice with dielectric-dependent PBE0, 6 runs (106 atoms): 219 to 555 s each on 16 vCPUs (AMD EPYC, Intel Xeon).", "melt and quench of the insulator on the channel with PET-MAD, 10 runs (278 atoms): 592 to 1,473 s each on 16 vCPUs (AMD EPYC, Intel Xeon).", "r²SCAN relaxation of the stack in our DFT code, 10 runs (374 atoms): 213 to 825 s each on 16 vCPUs (AMD EPYC, Intel Xeon)."]}